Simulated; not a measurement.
{"material": "amorphous Al₇₄Si₁₈Y₈ oxide", "nominal_atomic_percent": {"Al": 28.57, "O": 61.39, "Si": 6.95, "Y": 3.09}, "how_its_cells_were_made": "The learned potential PET-MAD-S 1.6 cooled 6 melts of about 101 atoms (starting temperature 3100 to 3700 K) at 69 to 81 K/ps, with its pressure corrected to DFT's, to 45% of their starting temperature, and then to 300 K in a few ps. VASP, in r²SCAN+rVV10 without spin, then relaxed each glass's atoms and volume at 0 K. Springs kept the hot anions from pairing. So fast a quench leaves more disorder than a real glass has, and the composition may really crystallise or unmix.", "cells": 6, "density": {"method": "The volume that VASP's r²SCAN+rVV10 gave after the learned potential's quench.", "known_error": "It was 4% from the measured density (root mean square) in 45 oxide glasses and dense films.", "g_per_cm3": 3.21}, "thermal_conductivity": {"method": "Calculated by the harmonic theory of Allen and Feldman, in r²SCAN+rVV10 without spin, by our plane-wave PAW DFT code. That relaxed each cell's atoms again at its volume, to 0.003 eV/Å, and found its force constants by perturbation theory, at 500 eV and Γ. They were interpolated to 4×4×4 wavevectors, with the long-ranged forces of the Born charges. A mode's diffusivity sums its couplings to the others by the heat flux, and we gave that sum's delta function a Gaussian's standard deviation of 1.5 meV, which is four spacings of the lower half of the modes. The modes have Bose–Einstein statistics, and the structure is frozen at every temperature. Anharmonicity, the long free paths of sound waves, any electrons' heat and a film's interfaces are left out.", "known_error": "It usually reads low, and it failed its check on films. For about 55 bulk oxide glasses at room temperature, it gave a median 0.8 of the measured value, and 0.65 to 1.1 for eight in ten. About a quarter of those were measured as diffusivities, which we multiplied by our own heat capacities. For 19 oxide and nitride films the median was 0.8 too, but that range was 0.5 to 1.6, and it predicted the changes between one laboratory's films no better than assuming none. In–Zn and In–Ga–Zn oxides read 0.45 to 0.75, and no oxide of Hf or Zr could be checked. Other temperatures are nearly unchecked, and the cold values can be much lower still, as Si₃N₄'s was at 100 K.", "numerical_tests": "In tests on three to fourteen oxide cells each, other k-points, a higher cutoff or HSE06 moved the value at 300 K by under 2%. Twice the atoms moved Al₂O₃'s by 2%, and SiO₂'s by −1 ± 8%. VASP's force constants, with our own sum, agreed within 3% in two cells.", "cautions": ["Some of these results are doubtful; see the notes after them."], "at_300_k_w_per_m_k": 1.23, "its_standard_error_over_the_cells": 0.03, "by_cell_at_300_k_w_per_m_k": {"1": 1.25, "2": 1.23, "3": 1.34, "4": 1.16, "5": 1.19, "6": 1.21}, "thermal_diffusivity_at_300_k_mm2_per_s": 0.531, "by_temperature_w_per_m_k": {"100 K": 0.498, "150 K": 0.766, "200 K": 0.969, "250 K": 1.12, "300 K": 1.23, "400 K": 1.37, "500 K": 1.45, "600 K": 1.5}, "notes_on_the_results": {"cautions": ["In cell 3, halving or doubling the Gaussian changes the value at 100 K by 11%."]}}, "minimum_thermal_conductivity": {"method": "Cahill and Pohl's formula, for comparison, with the speeds of sound from Voigt's averages of VASP's r²SCAN+rVV10 elastic constants. For those a learned potential proposed how the ions follow a strain.", "known_error": "For about 75 oxides and nitrides, the value at 300 K was a median 1.0 times the measured one, and 0.7 to 1.6 for eight in ten. Such cells' Young's moduli average about a fifth under the measured ones, so the speeds are probably a tenth low.", "longitudinal_and_transverse_speeds_km_per_s": [7.38, 4.0], "at_300_k_w_per_m_k": 1.3, "at_high_temperature_w_per_m_k": 1.7}, "thermodynamics": {"method": "Our harmonic sums over the same r²SCAN+rVV10 modes of our DFT code, at constant volume.", "known_error": "They weren't checked against measurements. They leave out anharmonicity, expansion, the glass transition and the configurational entropy.", "heat_capacity_j_per_g_k": {"100 K": 0.224, "150 K": 0.381, "200 K": 0.518, "250 K": 0.631, "300 K": 0.721, "400 K": 0.847, "500 K": 0.926, "600 K": 0.977}, "vibrational_entropy_at_300_k_j_per_k_and_mole_of_atoms": 13.9, "zero_point_energy_mev_per_atom": 91.5}, "vibrations": {"method": "Our sums over the same harmonic r²SCAN+rVV10 modes and Allen–Feldman diffusivities of our DFT code, with the cells pooled. A participation ratio is 1 where all atoms share a mode's energy equally.", "known_error": "They weren't checked against measurements. In four cells of various glasses, VASP's wavenumbers agreed within about 5 cm⁻¹ (root mean square). So small a cell describes the lowest band poorly, and overstates a localised mode's participation ratio.", "columns": ["per cent of the modes", "their mean diffusivity in mm²/s", "per cent of the conductivity at 300 K", "their mean participation ratio at Γ", "per cent of the infrared intensity at Γ, by the Born charges of every cell"], "by_wavenumber_per_cm": {"0 to 100": [3.2, 1.101, 10.3, 0.27, 0.6], "100 to 200": [11.8, 0.676, 22.3, 0.4, 2.3], "200 to 300": [14.4, 0.599, 22.5, 0.49, 4.6], "300 to 400": [14.1, 0.544, 17.8, 0.49, 8.4], "400 to 500": [12.0, 0.463, 11.3, 0.46, 12.0], "500 to 600": [10.6, 0.397, 7.1, 0.4, 12.7], "600 to 700": [10.0, 0.319, 4.4, 0.35, 15.4], "700 to 800": [7.8, 0.238, 2.1, 0.26, 14.0], "800 to 900": [6.6, 0.207, 1.2, 0.16, 13.1], "900 to 1000": [5.1, 0.187, 0.6, 0.12, 7.4], "1000 to 1100": [2.9, 0.138, 0.2, 0.07, 6.2], "1100 to 1200": [1.4, 0.127, 0.1, 0.04, 3.5]}}, "dielectric_response": {"method": "Perturbation theory in r²SCAN+rVV10 by our DFT code, on a shifted 2×2×2 mesh, with the ions' part from the harmonic modes at Γ. One soft mode can dominate that part in a cell, so these are medians over every cell.", "known_error": "These weren't themselves checked against measurements. In 356 oxide cells both constants were a median 2% above those of a method in VASP, whose static constant erred by about 25% against measured oxides. That one was 1.6 to 1.8 times too high for five of nine films with much La or Zr, and only 0.4 to 0.6 of the four highest measured constants, those of Nb₂O₅, SrTa₂O₆, LaLuO₃ and a bismuth borate.", "electronic_dielectric_constant": 2.8, "static_dielectric_constant": 8.61, "mean_born_charges_e": {"Al": 2.77, "O": -1.83, "Si": 3.17, "Y": 3.59}}, "run_times": ["r²SCAN+rVV10 relaxation, perturbation theory with a field and Allen–Feldman sums in our DFT code, 6 runs (101 atoms): 350 to 475 s each on 16 vCPUs (AMD EPYC)."]}